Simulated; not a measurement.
{"step": "CH3CCH3* → CH3CCH2* + H*", "face": "Al₃Ti(110)", "about": "Part of a network of reactions for the thermal atomic layer deposition of Al3Ti on itself. The slab was cut from the crystal at rev-vdW-DF2's lattice (a = 3.833, c = 8.610 Å), and is 8.1 Å thick, with its lowest 57% of atoms held and Al outermost. In rev-vdW-DF2 it had the lowest surface energy of 23 endings of 9 low-index faces that aren't polar, each in its smallest cell, at chemical potentials midway between those of the film's equilibria with its two neighbouring solids. In rev-vdW-DF2's tests of this slab with Cl, CO and an adatom, a finer k-mesh than the energies' moved an energy of adsorption by up to 0.03 eV (1.9%), a wider cell (where the site was the same) by 0.007 eV (0.5%), and more held layers by 0.07 eV (4.5%), where the percentages are of those energies' mean size.", "method": "Plane-wave PAW DFT in our DFT code. rev-vdW-DF2 made the structures and vibrations, from starts that learned potentials proposed, and r²SCAN+rVV10, optB88-vdW and RPBE are single points on those structures. optB88-vdW is close kin to rev-vdW-DF2, so their agreement shows little, and RPBE has no dispersion, so it binds large fragments too weakly. A star marks what is adsorbed. Each fragment is alone in its cell on a clean face, where a film that grows is crowded and rough. Energies are electronic, with no zero-point energy unless they say so. The slab is Al66Ti18, with its lowest 48 atoms held, in a cell of 1.40 nm² by 25 Å, with a dipole correction. Its k-mesh is 2×2 shifted for structures and 3×3 shifted for energies, which are extrapolated from a Gaussian smearing of 0.2 eV. Each energy had a search for lower electronic states. rev-vdW-DF2's also tested for a magnet, and the other methods have spin only where it found one. Wavenumbers are with the slab held still, so by the reduced mass the stretch of a bond to one of its atoms is too low, by up to about half where that atom is much the lighter. Reactants and products are each at their lowest found, and apart, from runs that aren't among those timed here. Atoms count as bonded within 1.22 times the sum of their covalent radii plus 0.1 Å, and hollows of different stacking aren't told apart.", "search": "The learned potential PET-MAD began 18 scans and 40 guesses with the bonds half made, and refined the lowest, which it also tried at 24 other places. Another learned potential climbed from 32 copies of the lowest tops. DFT tried 4 of the lowest paths, and a lower one may exist. Moves between sites and conformers are taken to be faster than the step. One calculator jumped between all these structures, which is the likely cause of any warning on its trajectory's energy.", "known_errors": ["Against 15 barriers of small molecules on Ru, Rh, Ir and NiAl, derived from measurements (three are those of functionals that match molecular beams, one of them RPBE), the mean absolute error was 0.41 eV (46% of the mean size) in rev-vdW-DF2, 0.50 (55%) in r²SCAN+rVV10, 0.35 (39%) in optB88-vdW and 0.16 (18%) in RPBE. On average rev-vdW-DF2 put the 7 from the gas 0.56 eV (77%) too low, the 5 splittings on the surface 0.29 eV (31%) too low and the 3 recombinations 0.28 eV (22%) too high. In rev-vdW-DF2, 29 differences between them of over 0.2 eV (0.87 on average) were 58% off, and 86% had the right sign. So rev-vdW-DF2 missed our pass mark (0.2 eV and 25%, with differences under 50% off and 85% right in sign). RPBE met it. Trends between faces are barely tested. No measured case had a halogen, a precursor or a large ligand, or was on Mo or a silicide.", "A random 162 steps were searched again on PET-MAD alone, about three times as hard and from another seed. In rev-vdW-DF2 its top was over 0.1 eV lower (about 14% of a typical barrier) in 24, and that much higher in 11. Only 10 of the lower ones were converged saddles that lead to the products, and those were at most 0.5 eV lower.", "As a test of the program alone, VASP made r²SCAN+rVV10 single points on the same structures for 1099 steps of smaller fragments without spin. Its barriers differed from our DFT code's by a mean 0.004 eV (0.6% of their mean size), and by at most 0.03."], "outcome": "The top is a saddle that was converged on DFT's forces, with a negative curvature along its mode. DFT relaxations from its two sides gave the structures before and after it. Those could stop at 0.05 eV/Å, so either may be a shelf and no true minimum.", "top_above_the_reactants_eV": {"rev-vdW-DF2": 1.22, "r²SCAN+rVV10": 1.22, "optB88-vdW": 1.29, "RPBE": 1.33, "range": "0.11 eV, 9% of their mean size (0.07 eV without RPBE)"}, "reaction_energy_eV": {"rev-vdW-DF2": 0.34, "r²SCAN+rVV10": 0.3, "optB88-vdW": 0.38, "RPBE": 0.43, "range": "0.13 eV, 36% of their mean size (0.08 eV without RPBE)", "signs": "agree"}, "rates": {"about": "By transition-state theory, at kT/h over the highest in free energy of the top and the two sides, with no tunnelling, diffusion or count of equivalent paths. Where two fragments meet, a constant is per site, and is to be multiplied by both coverages. The adsorbate's atoms vibrate harmonically on a rigid slab, with imaginary modes and those under 50 cm⁻¹ raised to that, which understates the entropy of what is loosely bound.", "°C": [200, 300, 400], "forward": {"rev-vdW-DF2_zero_point_change_to_the_top_eV": -0.17, "rev-vdW-DF2_prefactor_over_the_top_at_300_°C_per_s": "4.9e+12", "log10_rate_constant_per_s": {"rev-vdW-DF2": [1.5, 3.5, 4.9], "r²SCAN+rVV10": [1.4, 3.4, 4.8], "optB88-vdW": [0.7, 2.8, 4.4], "RPBE": [0.2, 2.5, 4.0], "range": [1.3, 1.0, 0.9], "range_without_RPBE": [0.8, 0.7, 0.5]}}, "backward": {"rev-vdW-DF2_zero_point_change_to_the_top_eV": -0.04, "rev-vdW-DF2_prefactor_over_the_top_at_300_°C_per_s": "3.4e+12", "log10_rate_constant_per_s": {"rev-vdW-DF2": [3.6, 5.2, 6.3], "r²SCAN+rVV10": [3.0, 4.7, 5.9], "optB88-vdW": [3.3, 4.9, 6.1], "RPBE": [3.3, 5.0, 6.1], "range": [0.6, 0.5, 0.4], "range_without_RPBE": [0.6, 0.5, 0.4]}}}, "in_rev-vdW-DF2": {"apart": {"CH3CCH3*": "C to 2 Al", "CH3CCH2*": "C to 1 Al; C to 2 Al", "H*": "H to 2 Al and 1 Ti"}, "along_the_path": {"before": {"eV_against_the_top_on_the_structures_mesh": -1.24, "parting_C1–H2_Å": 1.1, "bonded": "C to 2 Al"}, "top": {"eV_against_the_top_on_the_structures_mesh": 0.0, "parting_C1–H2_Å": 1.56, "bonded": "C to 1 Al; H to 1 Al; C to 2 Al"}, "after": {"eV_against_the_top_on_the_structures_mesh": -0.83, "parting_C1–H2_Å": 2.6, "bonded": "C to 1 Al; H to 2 Al and 1 Ti; C to 2 Al"}}, "at_the_top": {"bonds_to_the_slab_Å": {"C1–Al(s)": [2.35], "H2–Al(s)": [1.83], "C5–Al(s)": [2.01, 2.13]}, "own_bonds_Å": {"C1–H3": 1.1, "C1–H4": 1.1, "C1–C5": 1.44, "C5–C6": 1.52, "C6–H7": 1.1, "C6–H8": 1.1, "C6–H9": 1.1}, "bader_charge_e": -1.54, "bader_charges_e": {"C1": -0.16, "H2": -0.38, "H3": 0.03, "H4": 0.03, "C5": -1.07, "C6": 0.03, "H7": 0.0, "H8": -0.01, "H9": -0.01}, "work_function_eV": {"clean": 4.3, "with_it": 4.08}, "largest_move_of_a_slab_atom_Å": 0.19, "wavenumbers_cm-1": "1177i 105 129 169 212 232 298 372 434 461 869 924 974 997 1058 1128 1232 1293 1351 1403 1425 1431 2896 2905 2944 2989 3002", "structure_Å": "C1 0.00 0.00 1.89; H2 0.96 0.44 0.74; H3 0.70 -0.02 2.74; H4 -0.48 0.98 1.72; C5 -0.73 -1.20 1.57; C6 -0.60 -2.37 2.54; H7 -1.24 -2.18 3.43; H8 -0.92 -3.32 2.09; H9 0.43 -2.50 2.91; Al(s) 0.71 -1.22 0.01; Al(s) -2.15 -1.08 0.15"}}, "run_times": ["a search for a fragment's poses with the learned potential PET-MAD (93 atoms): 1,080 s on 16 vCPUs (Intel Xeon).", "a search for a step's saddles with the learned potential PET-MAD (93 atoms): 1,146 s on 16 vCPUs (AMD EPYC).", "rev-vdW-DF2 search for a saddle and its ends in our DFT code, with the learned potential PET-MAD choosing the steps, 2 runs (93 atoms): 418 to 916 s each on 16 vCPUs (AMD EPYC).", "rev-vdW-DF2 relaxation of a slab in our DFT code (84 atoms): 22 s on 16 vCPUs (AMD EPYC).", "rev-vdW-DF2 single point on a slab in our DFT code, with a search for lower electronic states, 3 runs (84 to 93 atoms): 16 to 228 s each on 16 vCPUs (AMD EPYC).", "r²SCAN+rVV10 single point on a slab in our DFT code, with a search for lower electronic states, 2 runs (84 to 93 atoms): 87 to 144 s each on 16 vCPUs (AMD EPYC).", "optB88-vdW single point on a slab in our DFT code, with a search for lower electronic states, 2 runs (84 to 93 atoms): 23 to 33 s each on 16 vCPUs (AMD EPYC).", "RPBE single point on a slab in our DFT code, with a search for lower electronic states, 2 runs (84 to 93 atoms): 21 to 26 s each on 16 vCPUs (AMD EPYC).", "searches for saddles and their ends with a learned potential, and not DFT (93 atoms): 14 s on one shared H100.", "rev-vdW-DF2 force constants of an adsorbate by finite differences in our DFT code, 2 runs (93 atoms): 366 to 388 s each on 16 vCPUs (AMD EPYC)."]}